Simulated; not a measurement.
{"formula": "NaCaPaS4", "space_group": "Imma", "property": "Bader charges", "method": {"name": "r²SCAN+rVV10, with Bader's analysis of the density", "program": "our DFT code", "known_error": "In our tests on over 100 crystals, our DFT code's and VASP's mean charges of an element differed by 0.01 e in the median, and by about 0.3 e at most, in perchlorates, where our DFT code's match a calculation with all the electrons."}, "notes": ["A Bader charge is not an oxidation state: in a salt it's usually smaller, and in an alloy it also counts how the atoms share the space.", "Our own script averages the atoms' charges, and gives any maximum of the density on a bond between two like atoms of a non-metal or metalloid to those atoms.", "The values leave out spin–orbit coupling.", "The remaining notes are on the crystal's structure and ground state.", "Few compounds of Pa have been made, so a missing competing phase is likelier than usual.", "The gap in r²SCAN+rVV10 is typically 20 to 30% too narrow, by our tests.", "With spin–orbit coupling a gap in r²SCAN+rVV10 is usually too narrow, so it needn't be nearer the real one than the gap without."], "values": {"mean_charges_e": {"Na": 0.87, "Ca": 1.52, "Pa": 2.37, "S": -1.19}, "mean_basin_volumes_Å3": {"Na": 10.6, "Ca": 13.4, "Pa": 18.9, "S": 36.1}}, "structure": {"cell": {"a": 8.107, "b": 8.252, "c": 11.354}, "sites": [["Na", "4e", 0, 0.25, 0.6378], ["Ca", "4c", 0.25, 0.25, 0.25], ["Pa", "4a", 0, 0, 0], ["S", "8h", 0, 0.0181, 0.2262], ["S", "8i", 0.2152, 0.25, 0.0001]], "relaxed_in": "r²SCAN+rVV10", "starting_structure": "a calculated one from the Alexandria database"}, "ground_state": {"method": "r²SCAN+rVV10", "program": "our DFT code", "energy_above_hull_meV_per_atom": 55, "magnetic_order": "none"}, "run_times": {"this_property": ["Our DFT code, r²SCAN+rVV10 single point with Bader charges (14 atoms, 5×5×5 k-mesh): 27 s on 16 vCPUs (Intel Xeon)."]}}